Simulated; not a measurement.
{"formula": "LaCo4Ga", "space_group": "P6/mmm", "property": "electric field gradients and quadrupole couplings", "method": {"name": "r²SCAN", "program": "dft", "known_error": "In our tests on 74 crystals, none a known magnet or with a U, 83 quadrupole couplings lay typically 10% from the measured ones, but small ones can be far off, and in four salts with nearly degenerate d orbitals Fe's Mössbauer splittings were mostly 1.6 to 3 times too large."}, "notes": ["The gradients are for atoms at rest. Vzz is the tensor's principal value of largest size. A coupling is the size of eQVzz/h, for the isotope's tabulated quadrupole moment Q (Stone, IAEA, INDC(NDS)-0833, 2021). A site's number counts its element's sites in the structure's order.", "The remaining notes are on the crystal's structure and ground state.", "r²SCAN puts the magnetic metals Cr, Fe and Co too low in energy beside many of their compounds, so one that has been made can seem unstable, most of all where that element is among its competing phases.", "r²SCAN can give a metal moments that are too large, or that the real one lacks, and can choose the wrong order."], "caution": "Some of these results are doubtful; see the notes after them.", "values": {"sites": {"La1": {"Vzz_1e21_V_per_m2": 7.53, "asymmetry": 0.02, "isotope": "139La", "quadrupole_coupling_size_MHz": 37.5, "highest_NQR_line_MHz": 8.03}, "La2": {"Vzz_1e21_V_per_m2": 12.6, "asymmetry": 0.02, "isotope": "139La", "quadrupole_coupling_size_MHz": 62.9, "highest_NQR_line_MHz": 13.5}, "Co1": {"Vzz_1e21_V_per_m2": 1.11, "asymmetry": 0.78, "isotope": "59Co", "quadrupole_coupling_size_MHz": 11.3, "highest_NQR_line_MHz": 2.26}, "Co2": {"Vzz_1e21_V_per_m2": 2.9, "asymmetry": 0.68, "isotope": "59Co", "quadrupole_coupling_size_MHz": 29.5, "highest_NQR_line_MHz": 6.01}, "Ga": {"Vzz_1e21_V_per_m2": -5.29, "asymmetry": 0.89, "Vzz_axis": "at right angles to c", "isotope": "69Ga", "quadrupole_coupling_size_MHz": 21.9, "highest_NQR_line_MHz": 12.3}}}, "structure": {"cell": {"a": 8.954, "c": 3.956}, "sites": [["La", "1a", 0, 0, 0], ["La", "2c", "1/3", "2/3", 0], ["Co", "6j", 0.3122, 0, 0], ["Co", "6m", 0.165, 0.33, 0.5], ["Ga", "3g", 0.5, 0, 0.5]], "relaxed_in": "r²SCAN", "starting_structure": "a guess, made by putting other elements into another crystal's structure, and relaxing or resizing it with learned potentials"}, "ground_state": {"method": "r²SCAN", "program": "dft", "energy_above_hull_meV_per_atom": 96, "magnetic_order": "antiferromagnetic"}, "notes_on_the_results": {"notes": ["By Löwdin's projections, Ga's p orbital along the axis of Vzz holds 1.02 electrons, and the two across it 0.84 each on average. These counts move charge from anions to cations, so they compare only between sites with like neighbours, and to about 0.03 electron. In our tests an imbalance of under 0.2 electron followed the gradient poorly.", "At La1, La2, Co1 and Co2, a coarser mesh of k-points may change the gradient by up to a quarter, or by 0.04 × 10²¹ V/m² where it is small.", "The gradients are those of the magnetic state, whose order, uneven filling of the orbitals or slight distortion can give a site a gradient or an asymmetry that the structure's symmetry forbids. Where it makes a site's atoms differ, the largest is given. Vzz runs from −5.29 to +4.40 at Ga, from +0.84 to +1.11 at Co1 and from +2.43 to +2.90 at Co2. An NQR line leaves out the hyperfine field of that order, which would split it.", "Where the asymmetry is near 1, Vzz's sign and axis say little.", "The remaining notes are on the crystal's structure and ground state.", "Learned potentials relaxed some other structures of this formula and put them higher, and DFT didn't calculate them, so one may still be lower.", "In its magnetic order, a distortion strains the crystal by up to 0.2%, which is averaged out in the structure that is given."]}, "run_times": {"this_property": ["r²SCAN single point with electric field gradients, 2 runs (36 atoms, spin-polarised): 2.2 min (96 k-points) and 4.4 min (198 k-points) on 16 vCPUs (Intel Xeon).", "r²SCAN single point (36 atoms, 234 k-points, spin-polarised): 6.5 min on 16 vCPUs (Intel Xeon).", "Together these used 3.5 vCPU-hours."]}}